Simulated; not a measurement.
{"formula": "AlVO4", "space_group": "P-1", "property": "vacancy", "of": {"defect": "O vacancy", "site": ["O", "2i", 0.1594, 0.5976, 0.9319], "charge": 0}, "method": {"name": "r²SCAN supercell, relaxed in a fixed cell", "program": "dft", "known_error": "In 25 pure metals the vacancy's energy was 0.3 eV from the measured one on average and up to 1.1 eV off, and O's in twelve oxides 0.8 eV and up to 1.9; no alloy or metallic compound was checked, and of magnetic compounds only two oxides, whose O vacancies were 0.3 and 0.9 eV too high."}, "notes": ["It is in a supercell of 108 atoms that repeats every 10.7 Å.", "In the compound the chemical potential of O is at most its element's, and wherever it is lower, the vacancy costs less by as much.", "Only the neutral defect was calculated, though in a crystal with a gap a charged one may cost less.", "An element's sites are numbered in the order in which the structure lists them.", "The remaining notes are on the crystal's structure and ground state.", "In our tests on thirteen oxides of pentavalent V, the gap in r²SCAN was from 13% narrower than the measured one to 30% wider, and more often wider."], "values": {"formation_energy_with_its_atom_put_in_its_element_eV": 4.19, "the_same_with_no_atom_moved_eV": 5.35, "element_as": "O₂ molecules", "change_of_net_moment_muB": 2.0}, "structure": {"cell": {"a": 6.523, "b": 7.744, "c": 9.12, "alpha": 96.21, "beta": 107.21, "gamma": 101.43}, "sites": [["Al", "2i", 0.0372, 0.1926, 0.4924], ["Al", "2i", 0.2509, 0.8003, 0.0918], ["Al", "2i", 0.4609, 0.383, 0.7101], ["V", "2i", 0.0029, 0.4963, 0.7552], ["V", "2i", 0.196, 0.1002, 0.8438], ["V", "2i", 0.4831, 0.1997, 0.3751], ["O", "2i", 0.0426, 0.2007, 0.9255], ["O", "2i", 0.0492, 0.0233, 0.6427], ["O", "2i", 0.0492, 0.349, 0.3522], ["O", "2i", 0.1553, 0.3684, 0.6741], ["O", "2i", 0.1594, 0.5976, 0.9319], ["O", "2i", 0.2486, 0.6353, 0.2365], ["O", "2i", 0.2529, 0.7972, 0.5326], ["O", "2i", 0.2577, 0.935, 0.9342], ["O", "2i", 0.3546, 0.2267, 0.5239], ["O", "2i", 0.3582, 0.0093, 0.246], ["O", "2i", 0.4562, 0.2427, 0.8612], ["O", "2i", 0.4778, 0.3818, 0.2852]], "relaxed_in": "r²SCAN", "starting_structure": "a calculated one from the Materials Project"}, "ground_state": {"method": "r²SCAN", "program": "dft", "energy_above_hull_meV_per_atom": 0, "magnetic_order": "none"}, "notes_on_the_results": {"notes": ["Of the sites that DFT relaxed, the cheapest is O5.", "Relaxing moves the nearest atoms: 1 V by 0.81 Å outwards; 1 Al by 0.24 Å outwards. The distances that shorten by 0.4 Å or more, to under 3.6 Å, are 1 O–V from 3.08 to 1.87 Å, 1 Al–V from 3.26 to 2.79 Å, 1 V–V from 4.13 to 3.27 Å, 1 O–V from 3.85 to 3.37 Å, 1 O–V from 4.12 to 3.47 Å, 1 O–V from 4.05 to 3.60 Å and 1 more, which may include new bonds.", "The largest moments of single atoms, up to 0.7 μB, are on 1 V at 1.6 Å and 1 V at 5.4 Å from the empty site. No start put an electron on a chosen atom, so other placements may be lower. The crystal's gap in r²SCAN is 3.49 eV, and the vacancy leaves 1.0 electrons in it, about 2.2 eV above the valence band, and 1.0 electrons in it, about 2.7 eV above the valence band.", "A learned potential (PET-OMat) gave DFT its first guesses. It also pushed the atoms around this vacancy to look for other minima, and the lowest that it reached in that way led DFT to a higher form. From the undistorted crystal, DFT reached the same energy. Also relaxed: O3, 0.13 eV higher (its largest move is V's 0.74 Å, its shortest new contact is O–V at 1.90 Å and its highest filled level lies about 2.7 eV above the valence band); O7, 0.33 eV higher (its largest move is V's 1.01 Å, its shortest new contact is O–V at 1.95 Å and its highest filled level lies about 2.8 eV above the valence band); O8, 0.77 eV higher (its largest move is O's 0.38 Å and its highest filled level lies about 2.6 eV above the valence band); O1, 0.91 eV higher; O5 from a pushed guess, whose vacancy moves to a neighbouring O8 site, 0.99 eV higher; O10, 1.05 eV higher; O9 from the undistorted crystal, 1.98 eV higher. Further sites were relaxed only with that potential, which puts O11 and O4 higher, though it can misrank them, but can't rule out O6, O12 and O2."]}, "run_times": {"this_property": ["The learned potential PET-OMat, relaxations of a supercell with a vacancy (107 atoms, 12 defect positions): 3.6 min on 16 vCPUs (Intel Xeon).", "r²SCAN relaxation in a fixed cell, 36 runs (8 k-points): from 42 s (107 atoms, 7 steps) to 7.4 min (107 atoms, spin-polarised, 17 steps) on 16 vCPUs (AMD EPYC), summing to 1.9 h.", "r²SCAN single point, 55 runs: from 7 s (36 atoms, 24 k-points) to 2.9 min (107 atoms, 8 k-points, spin-polarised) on 16 vCPUs (AMD EPYC), summing to 80 min.", "Together these used 52 vCPU-hours.", "Its runs, timed or not, include those on the perfect crystal, but not any shared ones behind its element's energy."]}}